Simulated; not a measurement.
{"formula": "Sr2BiInO6", "space_group": "P2_1/c", "property": "elastic stiffness", "method": {"name": "r²SCAN, from the stresses under strains of about 1% with the atoms relaxed, at 0 K", "program": "dft", "known_error": "In our tests of r²SCAN on semiconductors and insulators without moments, the bulk modulus was typically 6% from the measured one (167 crystals), and the shear modulus 4%, mostly too high (57)."}, "notes": ["The constants are the independent ones, in Voigt's notation, with x along a and y in the plane of a and b.", "The first three moduli are a polycrystal's, as Hill's means of Reuss's and Voigt's bounds, and they give the sound speeds and the Debye temperature. The hydrostatic bulk modulus is a single crystal's, in the limit of zero pressure. The minimum conductivity is Cahill's estimate of what vibrations alone would carry in the same solid fully disordered, at high temperature, and isn't the crystal's.", "An elastically stable crystal can still have unstable vibrations.", "The values leave out spin–orbit coupling.", "The remaining notes are on the crystal's structure and ground state.", "The gap of an oxide of Zn, Cd, In or tetravalent Sn in r²SCAN is often half the real one."], "caution": "The crystal's structure or ground state is in some doubt; see the notes after the results.", "structure": {"cell": {"a": 5.822, "b": 5.909, "c": 10.103, "beta": 125.15}, "sites": [["Sr", "4e", 0.2604, 0.0422, 0.7506], ["Bi", "2a", 0, 0, 0], ["In", "2d", 0.5, 0, 0.5], ["O", "4e", 0.1608, 0.0275, 0.2467], ["O", "4e", 0.249, 0.7119, 0.0464], ["O", "4e", 0.334, 0.2047, 0.0443]], "relaxed_in": "r²SCAN", "starting_structure": "a calculated one from the Alexandria database"}, "values": {"bulk_modulus_GPa": 134, "shear_modulus_GPa": 64.9, "young_modulus_GPa": 168, "poisson_ratio": 0.29, "elastically_stable": true, "elastic_constants_GPa": {"C11": 211, "C12": 100, "C13": 94.5, "C22": 213, "C23": 86.5, "C33": 223, "C44": 75.6, "C55": 63.7, "C66": 64.8, "C15": 1.4, "C25": -0.9, "C35": 1.3, "C46": 0.3}, "density_g_per_cm3": 6.95, "hydrostatic_bulk_modulus_GPa": 134, "bulk_modulus_bounds_GPa": [134, 134], "shear_modulus_bounds_GPa": [64.6, 65.2], "universal_anisotropy_index": 0.05, "bulk_over_shear_modulus": 2.07, "young_moduli_along_x_y_z_GPa": [148, 156, 170], "linear_compressibilities_along_x_y_z_per_TPa": [2.42, 2.56, 2.46], "longitudinal_sound_speed_km_per_s": 5.64, "transverse_sound_speed_km_per_s": 3.05, "mean_sound_speed_km_per_s": 3.41, "debye_temperature_K": 419, "minimum_lattice_thermal_conductivity_W_per_m_K": 1.1}, "ground_state": {"method": "r²SCAN", "program": "dft", "energy_above_hull_meV_per_atom": 0, "magnetic_order": "none"}, "notes_on_the_results": {"notes": ["The remaining notes are on the crystal's structure and ground state.", "Learned potentials relaxed some other structures of this formula and put them higher, and DFT didn't calculate them, so one may still be lower."]}, "run_times": {"this_property": ["r²SCAN relaxation in a fixed cell for the elastic constants, 9 runs (20 atoms, 72 k-points): from 11 s (1 step) to 29 s (5 steps) on 16 vCPUs (AMD EPYC), summing to 2.8 min."]}}